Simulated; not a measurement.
{"formula": "SmMgPt", "space_group": "P-62m", "property": "orbital make-up of the electronic states", "method": {"name": "r²SCAN, with Löwdin's projections of the states", "program": "our DFT code", "known_error": "In our tests on 61 crystals, our DFT code and VASP agreed within 0.05 eV on a centre and 1 point on a share nine times in ten, but another choice of orbitals often changes a share by 10 to 60% of itself, and typically moves a centre by 0.1 eV, or by 0.3 for an early metal's d and 0.7 for a metal's p."}, "notes": ["Our DFT code projects the states on free atoms' orbitals, made orthogonal by Löwdin's method, and our own script averages over energy, so counts and shares are approximate.", "A shell's centre is the mean energy of the middle 80% of its filled states, over all its element's atoms, and its marks are the means around their 10% and 90% points. Its count includes its share of the bonds, so a formally empty shell has one too.", "Energies are from the Fermi level, and states are counted down to −12 eV, or −17 for Sm 5d. A shell may have gaps between its marks, so its centre is a mean and needn't be a level. Weight in a distant band can pull a mark far out, and the centre too.", "Densities of states are of both spins, and are converged to about 5%, except beside narrow peaks and in dips. Those at the Fermi level are averaged over about 0.1 eV, so beside a steep edge they take in its tail.", "The rest of the states lies in shells that aren't named, such as most elements' outer s, or in no orbital, as between the atoms. Most metals' empty p shells aren't projected on, so their neighbours' counts and shares take in part of that weight.", "The d shell of Sm is wide enough to take in part of the neighbours' states, so its weight in the filled states and at the Fermi level can be too high.", "These states are calculated without spin–orbit coupling, which would split Pt 5d.", "The remaining notes are on the crystal's structure and ground state.", "Sm is calculated as trivalent, with its 4f electrons held in the core, so their moment and levels are left out. Its PAW file is pslibrary's, regenerated with an added f projector that was set by agreement with VASP.", "The ground state's values with spin–orbit coupling are our DFT code's without it, plus the changes that VASP finds in r²SCAN, since our DFT code can't add it with our PAW files that hold 4f electrons in the core."], "values": {"filled_shells": {"Sm 5d": {"electrons_per_atom": 2.3, "centre_eV": -2.48, "lower_mark_eV": -4.6, "upper_mark_eV": -0.2}, "Pt 5d": {"electrons_per_atom": 9.2, "centre_eV": -3.52, "lower_mark_eV": -4.2, "upper_mark_eV": -2.8}}, "states_at_the_fermi_level_per_eV_per_atom": 0.81, "mean_states_per_eV_per_atom_in_ranges_from_the_fermi_level": {"−1.5 to 0 eV": 0.39, "−0.3 to 0 eV": 0.62, "0 to 0.3 eV": 0.82, "0 to 1.5 eV": 0.63}, "shares_at_the_fermi_level_percent": {"Sm 5d": 54, "Pt 5d": 8, "the rest": 38}, "states_at_the_fermi_level_per_eV_per_atom_of_its_element": {"Sm 5d": 1.33, "Pt 5d": 0.19}}, "structure": {"cell": {"a": 7.466, "c": 4.092}, "sites": [["Sm", "3f", 0.4119, 0, 0], ["Mg", "3g", 0.7588, 0, 0.5], ["Pt", "1a", 0, 0, 0], ["Pt", "2d", "1/3", "2/3", 0.5]], "relaxed_in": "r²SCAN", "starting_structure": "a measured one from the Crystallography Open Database"}, "ground_state": {"method": "r²SCAN", "program": "our DFT code", "energy_above_hull_meV_per_atom": 0, "magnetic_order_without_4f_moments": "none"}, "notes_on_the_results": {"notes": ["Within 1.5 eV of the Fermi level the density of states, per eV and atom and averaged over about 0.1 eV, is highest (0.87) at +0.70 eV. It stays above half of that from −0.38 to +1.33 eV. Within 1.5 eV of the Fermi level it is lowest (0.24) at −1.35 eV."]}, "run_times": {"this_property": ["Our DFT code, r²SCAN single point with density of states (9 atoms, 324 k-points, 1,600-point k-mesh for the density of states): 25 s on 16 vCPUs (AMD EPYC)."]}}